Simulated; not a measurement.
{"formula": "LiBr", "space_group": "Fm-3m", "property": "relaxed structure and ground state", "method": {"name": "PBE", "program": "VASP 6.6.1", "in_general": "The crystal is relaxed with density functional theory in VASP, a plane-wave PAW code, using PBE, a GGA functional, with spin. DFT starts from a learned potential's guess (PET-MAD or PET-OMat) where that lies near the starting structure, and from the starting structure too where the guess goes far. A few collinear magnetic orders are tried wherever a moment survives, and the relaxation keeps the starting symmetry unless such an order lowers it. All this is at 0 K, for perfectly ordered crystals, without zero-point energy, spin–orbit coupling, a Hubbard U or long-range dispersion forces. VASP gives the energies, forces and stresses, and our own optimiser moves the atoms and the cell, with the stress corrected for the finite cutoff."}, "structure": {"cell": {"a": 5.505}, "sites": [["Li", "4a", 0, 0, 0], ["Br", "4b", 0.5, 0.5, 0.5]], "relaxed_in": "PBE", "starting_structure": "a measured one from the Crystallography Open Database", "before_relaxation": {"space_group": "Fm-3m", "cell": {"a": 5.501}, "sites": [["Li", "4a", 0, 0, 0], ["Br", "4b", 0.5, 0.5, 0.5]]}}, "values": {"volume_Å3_per_atom": 20.86, "density_g_per_cm3": 3.46, "formation_energy_eV_per_atom": -1.545, "band_gap_eV": 4.9, "least_direct_gap_eV": 4.9, "magnetic_order": "none"}, "measured": ["Measured at an unlisted temperature: a = 5.501 Å (Wyckoff, Crystal Structures, volume 1, 1963; COD 9008664). The relaxed volume is 0.2% larger."], "notes_on_the_results": {"notes": ["Relaxed LiBr: space group Fm-3m, 2 atoms in the primitive cell, 20.86 Å³ per atom, 3.46 g/cm³", "Neighbours: Li has 6 Br at 2.75 Å [LiBr₆ octahedron]. Br has 6 Li at 2.75 Å. The shortest Li–Li distance is 3.89 Å.", "Formation energy: −1.545 eV per atom, from bcc Li (space group Im-3m) and solid Br₂ (space group Cmce).", "Magnetism: no moments survive from a start with parallel spins.", "Band gap (PBE): 4.90 eV, direct, at Γ. The valence bands are as high at a point near k = (0.18, 0.18, 0), to within 0.01 eV. Here k is in the reciprocal axes of the conventional cell."]}, "run_times": {"this_calculation": ["VASP, PBE single point, 2 runs (2 atoms): 4 s (8×8×8 k-mesh) and 7 s (5×5×5 k-mesh, spin-polarised, light settings) on 16 vCPUs (AMD EPYC).", "The learned potential PET-OMat, finite-difference Hessian to precondition DFT's relaxation (2 atoms): 10 s on 4 vCPUs (AMD EPYC).", "VASP, PBE relaxation (2 atoms, 5×5×5 k-mesh, 2 steps): 6 s on 16 vCPUs (AMD EPYC).", "VASP, PBE single point with band energies (2 atoms, 6×6×6 k-mesh, bands at 77 k-points): 7 s on 16 vCPUs (AMD EPYC).", "Together these used 7.1 vCPU-minutes."]}}